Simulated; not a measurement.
{"film": "amorphous Ga–Zn oxide (Ga:Zn = 1:2)", "defect": "one added H", "method": "Plane-wave PAW DFT in VASP 6.6.1, with the potentials In_d, Ga_d_GW, Zn, O and H, at 450 eV, in a periodic amorphous cell of about 72 metal atoms, made self-consistent at the one k-point (¼, ¼, ¼). Each run begins with a rough one in PBEsol, which in a charged cell gives a BRMIX warning, as it starts from neutral atoms. Every run is a single point at a structure that r²SCAN relaxed in our DFT code, in a cell that a learned potential had quenched. A defect's structure is a minimum from a search about one site. It needn't be the lowest there, nor its charge the stable one. The cell has one defect for about 100 O, and a uniform background cancels any charge. Its O are matched to the perfect film's by the least movement, which also names any vacant site, and a distance from the defect is from the nearest of that site and its H. r²SCAN and LAK are meta-GGAs, and HSE06 is a screened hybrid. A shift is a core electron's binding energy, as XPS sees it, less its element's mean in the perfect cell. An initial-state shift has no hole, and is that of the depth of r²SCAN's 1s level, for the metals too. A shift with the hole comes from the cost in total energy of taking an electron from one atom's O 1s, In 3d, Ga 2p or Zn 2p shell and out of the cell, while the valence electrons relax, without spin, and the atoms and the other core electrons are held. That cost less the 1s level's depth is set against its mean over eight O, or two atoms of that metal, drawn at random from the perfect cell, and the difference is added to the initial-state shift. A defect's cell is aligned with the perfect one on the levels of the half of the atoms that lie furthest from the defect. The atoms described are any hydroxyl's O, the nearest metal to any H on metal and, where electrons are trapped, the nearby metal or pair of metals whose spheres gain most s electrons in r²SCAN. Beside an H, those must also match the metals that hold the electrons in our DFT code. If that leaves no O or no metal, the most changed one is added, which is that within 4 Å whose 1s level the defect moves most, up or down. In, Ga and Zn count as bonded to O within 2.65, 2.35 and 2.5 Å, and to H within 2.45, 2.2 and 2.25, and H to O within 1.3.", "film's_making": "The film is modelled by 7 cubic, periodic and stoichiometric cells of 156 atoms, with no surface and no hydrogen of their own. A learned potential cooled each from a melt, at 30 K/ps from 1,900 to 700 K, at no pressure. Most compositions were cooled more slowly, but those like this one then tend to crystallise. 1 more of this film's cells was dropped for beginning to crystallise. r²SCAN relaxed the cells to zero pressure, though a cube keeps a shear stress of about 1 GPa, and aged them: it put a vacancy (neutral, and +2) or a proton at each O, or a hydride beside each metal atom, relaxed, undid that and relaxed again, and kept any form that was over 0.04 eV lower with no O–O or metal–metal bond. A wider search can still find lower ones. A sputtered or ALD film isn't made so, and its structure may differ.", "known_errors": "An initial-state shift can have the wrong sign beside a defect: in our first 450 or so defects, r²SCAN's hole added 0.4 to 1.0 eV at a hydroxyl, and took 0.3 to 1.0 eV from a metal with trapped electrons, 0.2 ± 0.1 from a hydride's metal and 0.1 ± 0.2 from an O beside a vacancy. Beside a charged defect that was alone, with no free carriers, the shifts would be roughly 0.2 eV higher for each positive charge and lower for each negative one, which can be 100% of them, and that isn't added. The few drawn atoms leave the zero of the shifts with a hole unsure by about 0.04 eV, or 8% of a shift of 0.5 eV. In five defects' cells, a cutoff of 600 eV or four k-points moved r²SCAN's shifts by at most 0.01 eV, or 2% of their mean size. Between gases, such shifts were within about 5% of those of PySCF with all electrons, though each metal had only two or three gases. No larger cell was tried, and no second code has repeated a film.", "lab_check": "Against hydroxyls' measured O 1s shifts in eight crystalline hydroxides and oxyhydroxides, r²SCAN's were 14% (0.16 eV) off on average, mostly too small, which passes our bar of 25%. LAK's and HSE06's were 12% off. In amorphous InGaZnO₄, ZnGa₂O₄ and ZnAl₂O₄, seven separations of O 1s from a metal's line, less the same in that metal's own oxide, were 92% (0.23 eV) off in r²SCAN, which misses that bar, though the sources themselves scatter by 0.1 to 0.3 eV. The shifts of metal–metal bonds in GaSe and InSe had the right sign and were 33% too small, but are too few for a test. No shift at a vacancy or a hydride was checked.", "series": "XPS shifts: added H atoms in amorphous Ga–Zn oxide (Ga:Zn = 1:2)", "cell": {"name": "cell 3, site 113", "atoms_with_no_defect": "Ga24 Zn48 O84", "side_Å": 12.61, "film's_density_g/cm³": 5.14}, "charge": "+1", "hydrogen_is": "a hydroxyl", "atoms_within_4_Å_of_the_defect_or_described_below,_by_their_numbers_in_this_cell,_xyz_in_Å": "H 156: 0.00 0.00 0.00; O 119: -0.44 0.70 0.53; O 144: 0.35 -1.61 -0.92; Zn 30: -2.22 -0.28 0.64; Zn 31: 0.43 0.34 2.35; Ga 18: -0.87 -0.89 -2.12; Zn 63: -0.89 2.20 -0.89; Zn 62: 1.95 -1.61 0.28; O 147: -0.50 0.95 -2.44; O 139: -2.41 -0.96 -1.12; O 149: 1.30 -1.45 2.14; O 83: -1.87 -1.33 2.21; O 132: 1.87 1.69 2.12; Zn 52: -0.36 -2.60 2.26; O 136: 3.56 -0.58 0.11; O 151: -0.16 3.59 0.39; Ga 13: 0.34 -3.53 -0.84; Zn 69: 3.33 1.20 0.88; Zn 66: 3.44 0.12 -1.66; O 99: 2.34 0.69 -3.08; Ga 23: 1.13 3.35 1.72; O 90: -0.61 -3.86 0.74; O 113: -3.77 0.97 0.88", "atoms": [{"line": "O 1s of atom 119", "is": "a hydroxyl's O", "neighbours_(and_how_many_O_each_metal_has)": "Zn at 2.04 Å (4 O), Zn at 2.05 Å (4 O), Zn at 2.12 Å (4 O); H at 0.979 Å", "from_the_defect_Å": 0.98, "in_the_perfect_film": "Zn at 1.90 Å (4 O), Zn at 1.90 Å (4 O), Zn at 1.91 Å (4 O)", "moved_from_there_Å": 0.17, "initial-state_shift_in_r²SCAN_eV": 1.13, "of_which_the_change_from_the_perfect_film_eV": 1.86, "shift_with_the_hole_eV": {"r²SCAN": 1.62, "LAK": 1.75, "HSE06": 1.67}}, {"line": "Zn 2p of atom 30", "is": "the most changed metal within 4 Å", "neighbours": "O at 1.89, 1.92, 2.01 and 2.04 Å; nearest metal Zn at 3.01 Å", "from_the_defect_Å": 2.33, "in_the_perfect_film": "O at 1.90, 1.91, 1.95 and 2.09 Å; nearest metal Zn at 2.95 Å", "moved_from_there_Å": 0.13, "initial-state_shift_in_r²SCAN_eV": 0.25, "of_which_the_change_from_the_perfect_film_eV": 0.61, "shift_with_the_hole_eV": {"r²SCAN": 0.24, "LAK": 0.27, "HSE06": 0.29}}], "other_atoms_within_4_Å": {"columns": "the atom (and its neighbours), its distance from the defect in Å, its initial-state shift in r²SCAN, and the change in that from the perfect film, in eV", "rows": ["O 144 (Ga2Zn) 1.89 0.21 0.40", "Zn 31 (4 O) 2.42 0.59 0.55", "Ga 18 (4 O) 2.46 -0.08 0.24", "Zn 63 (4 O) 2.53 0.70 0.36", "Zn 62 (4 O) 2.55 0.45 0.25", "O 147 (Ga2Zn, was Ga2Zn2) 2.67 0.40 -0.02", "O 139 (GaZn2) 2.83 -0.17 0.24", "O 149 (GaZn3) 2.89 0.98 0.21", "O 83 (Zn4) 3.18 0.22 0.21", "O 132 (GaZn3) 3.29 0.90 0.12", "Zn 52 (4 O) 3.46 0.42 0.12", "O 136 (Zn4) 3.60 0.89 0.13", "O 151 (GaZn3) 3.61 0.53 0.20", "Ga 13 (4 O) 3.65 0.25 0.21", "Zn 69 (4 O) 3.65 0.39 0.09", "Zn 66 (4 O) 3.82 0.34 0.06", "O 99 (GaZn2) 3.93 -0.17 0.10", "Ga 23 (4 O) 3.94 0.60 0.10", "O 90 (Ga2Zn) 3.98 0.64 0.11", "O 113 (GaZn3) 4.00 0.92 0.23"]}, "initial-state_shifts_in_r²SCAN_of_the_cell's_83_O_other_than_a_hydroxyl's": {"mean_change_from_the_perfect_film_of_the_11_within_4_Å_eV": 0.18, "greatest_eV": {"here": 0.98, "at_the_same_sites_in_the_perfect_film": 0.91}, "number_over_+0.8_eV": {"here": 7, "at_the_same_sites_in_the_perfect_film": 3}}, "rough_addition_to_the_shifts_beside_the_defect_if_it_were_alone,_with_no_background_or_free_carriers,_as_a_point_charge_in_the_film's_calculated_static_permittivity_eV": 0.25, "mean_seconds_for_one_hole_on_16_vCPUs,_with_the_last_two_starting_from_r²SCAN's_orbitals": {"the start in PBEsol": 262, "r²SCAN": 334, "LAK": 419, "HSE06": 2588}, "run_times": ["r²SCAN ground state, with core levels and field gradients, in VASP, 2 runs (156 to 157 atoms): 485 to 560 s each on 16 vCPUs (AMD EPYC).", "single points with a core hole in r²SCAN, then LAK, then HSE06, in VASP, 2 runs (157 atoms): 3,507 to 3,705 s each on 16 vCPUs (AMD EPYC).", "LAK ground state, with core levels and field gradients, in VASP (157 atoms): 445 s on 16 vCPUs (AMD EPYC).", "HSE06 ground state, with core levels and field gradients, in VASP (157 atoms): 1,996 s on 16 vCPUs (Intel Xeon)."]}